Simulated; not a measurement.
{"formula": "Na3PSe4", "space_group": "I-43m", "property": "effective masses", "method": {"name": "r²SCAN without spin–orbit coupling or phonons, as the bare bands' conductivity masses, averaged over each edge's carriers at 300 K", "program": "The DFT code and BoltzTraP2 26.3.1", "known_error": "In our tests against HSE06 with spin–orbit coupling, r²SCAN's mean masses were 8% off for the electrons of 12 semiconductors and 13% off for the holes of nine, which were mostly too light."}, "notes": ["The distance to the next band is the least at one k-point, among the states within 0.1 eV of the edge.", "Spin–orbit coupling splits a degenerate valence top, and in our tests on nine cubic crystals made the holes' density-of-states mass 1.8 times lighter.", "The remaining notes are on the crystal's structure and ground state.", "The gap in r²SCAN is typically 20 to 30% too narrow, by our tests."], "values": {"electron_mass_mₑ": 0.55, "electron_density_of_states_mass_mₑ": 0.54, "effective_density_of_conduction_states_at_300_K_per_cm3": 1e+19, "conduction_bottom_at": "H", "distance_to_the_next_conduction_band_eV": 2.22, "hole_mass_mₑ": 1.1, "hole_density_of_states_mass_mₑ": 2.2, "effective_density_of_valence_states_at_300_K_per_cm3": 8.3e+19, "valence_top_at": "H", "distance_to_the_next_valence_band_eV": 0.0}, "structure": {"cell": {"a": 7.306}, "sites": [["Na", "6b", 0, 0.5, 0.5], ["P", "2a", 0, 0, 0], ["Se", "8c", 0.1758, 0.1758, 0.1758]], "relaxed_in": "r²SCAN", "starting_structure": "a calculated one from the Materials Project"}, "ground_state": {"method": "r²SCAN", "program": "dft", "energy_above_hull_meV_per_atom": 0, "magnetic_order": "none"}, "notes_on_the_results": {"notes": ["Three bands meet at the valence top."]}, "run_times": {"this_property": ["r²SCAN single point with band energies, 3 runs (8 atoms, 4×4×4 k-mesh): from 9 s (bands at 20 k-points) to 32 s (bands at 57 k-points) on 4 vCPUs, summing to 51 s.", "r²SCAN single point with band energies, 2 runs (8 atoms, 4×4×4 k-mesh, bands at 320 k-points): 9 to 11 s each on 16 vCPUs (AMD EPYC).", "BoltzTraP2, band interpolation and Boltzmann transport (8 atoms, 4 bands, 79 irreducible k-points): 2 s on 4 vCPUs (Intel Xeon).", "Together these used 8.9 vCPU-minutes."]}}